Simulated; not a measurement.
{"formula": "KNbO3", "space_group": "R3m", "property": "Seebeck coefficient against doping and temperature", "of": {"carriers": "holes"}, "method": {"name": "Boltzmann equation at a constant relaxation time, on HSE06's bands with spin–orbit coupling, as our own script fitted them to its levels and r²SCAN's", "program": "The DFT code and BoltzTraP2 26.3.1", "known_error": "In our only tests with gaps over 1 eV in r²SCAN, on three oxides and TiCoSb, whose gaps reach 2.2 eV, it fell short of all 14 measured coefficients, typically by a third."}, "notes": ["BoltzTraP2 interpolated the bands from 313 k-points that symmetry leaves distinct, and misses further points near the edges by about 2 meV.", "Each mass is that of one parabolic band with as many holes and the same conductivity or Seebeck coefficient.", "The values without an axis are for grains of all orientations side by side.", "While one sign of carrier conducts, the coefficient depends on how the relaxation time changes with energy, and not on its length. The second set of values has scattering in proportion to the density of states, which in doped crystals missed measurements by more, nearly always falling short, and sometimes had the wrong sign.", "Doping only moves the Fermi level in the static crystal's bands, which is crude at 10²¹ per cm³. Phonon drag and polarons are left out, and whether the crystal can be so doped or so heated isn't calculated.", "The remaining notes are on the crystal's structure and ground state.", "The gap in r²SCAN is typically 20 to 30% too narrow, by our tests."], "caution": "Some of these results are doubtful; see the notes after them.", "structure": {"cell": {"a": 5.68, "c": 6.985}, "sites": [["K", "3a", 0, 0, 0], ["Nb", "3a", 0, 0, 0.4877], ["O", "9b", 0.1656, 0.8344, 0.3499]], "relaxed_in": "r²SCAN", "starting_structure": "a calculated one from the Materials Project"}, "values": {"net_doping_per_cm3": [1e+18, 1e+19, 1e+20, 1e+21], "seebeck_coefficient_microvolt_per_K": {"300 K": [749, 551, 354, 163], "600 K": [815, 617, 419, 221], "900 K": [850, 652, 454, 256]}, "seebeck_coefficient_with_scattering_by_density_of_states_microvolt_per_K": {"300 K": [680, 482, 295, 146], "600 K": [794, 596, 399, 210], "900 K": [838, 640, 442, 246]}, "seebeck_coefficient_by_axis_microvolt_per_K": {"a": {"300 K": [749, 551, 354, 163], "600 K": [815, 617, 419, 221], "900 K": [850, 652, 454, 256]}, "c": {"300 K": [749, 551, 354, 162], "600 K": [815, 616, 418, 221], "900 K": [850, 652, 453, 255]}}, "conductivity_over_relaxation_time_1e18_per_ohm_m_s": {"300 K": [0.015, 0.15, 1.5, 15], "600 K": [0.015, 0.15, 1.5, 15], "900 K": [0.014, 0.14, 1.4, 14]}, "conductivity_over_relaxation_time_by_axis_1e18_per_ohm_m_s": {"a": {"300 K": [0.015, 0.15, 1.5, 15], "600 K": [0.015, 0.15, 1.5, 15], "900 K": [0.014, 0.14, 1.4, 14]}, "c": {"300 K": [0.015, 0.15, 1.5, 15], "600 K": [0.015, 0.15, 1.5, 15], "900 K": [0.014, 0.14, 1.4, 14]}}, "fermi_level_below_the_valence_band_top_eV": {"300 K": [-0.15, -0.09, -0.03, 0.05], "600 K": [-0.36, -0.24, -0.12, 0.01], "900 K": [-0.58, -0.4, -0.22, -0.03]}, "conductivity_mass_in_electron_masses": {"300 K": [1.9, 1.9, 1.9, 1.9], "600 K": [1.9, 1.9, 1.9, 1.9], "900 K": [2.0, 2.0, 2.0, 2.0]}, "seebeck_mass_in_electron_masses": {"300 K": [7.2, 7.2, 7.2, 6.9], "600 K": [6.0, 6.0, 6.0, 5.8], "900 K": [5.3, 5.3, 5.3, 5.1]}, "highest_power_factor_over_relaxation_time_1e10_W_per_m_K2_s": {"300 K": 39, "600 K": 71, "900 K": 94}, "doping_at_that_power_factor_per_cm3": {"300 K": 1e+21, "600 K": 1e+21, "900 K": 1e+21}, "seebeck_coefficient_at_that_power_factor_microvolt_per_K": {"300 K": 163, "600 K": 221, "900 K": 256}, "gap_of_these_bands_eV": 3.65}, "ground_state": {"method": "r²SCAN", "program": "dft", "energy_above_hull_meV_per_atom": 0, "magnetic_order": "none"}, "notes_on_the_results": {"notes": ["The bands are r²SCAN's, corrected by a fit to HSE06's own levels at 64 k-points. Near the edges the fit misses a point that is left out of it by about 2 meV, on average.", "The bands have a gap of 3.65 eV, against a gap of 2.71 eV in r²SCAN with spin–orbit coupling.", "Within 0.3 eV of their top, the valence bands have maxima at the zone-boundary point k = (0, 0, 1.5) (one valley) and at the zone-boundary point k = (0, 0, 1.5) (one valley, shared by 2 bands, 0.02 eV lower). Here k is in the reciprocal axes of the conventional cell. Valleys with a barrier of under 15 meV between them count as one.", "The highest power factor is sought among the dopings of 10¹⁷ to 10²¹ per cm³ that give the coefficient the carriers' own sign, and leave the Fermi level within 0.5 eV of the gap. At 300, 600 and 900 K it is still rising at one of those limits."]}, "run_times": {"this_property": ["r²SCAN+SOC single point with band energies, 4 runs (5 atoms, 128 k-points): from 11 s (bands at 3 k-points) to 26 s (bands at 85 k-points) on 4 vCPUs (Intel Xeon), summing to 62 s.", "r²SCAN+SOC single point with band energies (5 atoms, 128 k-points, bands at 276 k-points): 10 s on 16 vCPUs (AMD EPYC).", "Gaussian-process model of a hybrid's correction to the bands, 3 runs: 1 to 2 s each on 4 vCPUs, summing to 4 s.", "HSE06+SOC single point with band energies, 2 runs (5 atoms, 108 k-points, light settings): 34 s (bands at 20 k-points) and 45 s (bands at 28 k-points) on 16 vCPUs (AMD EPYC).", "BoltzTraP2, band interpolation and Boltzmann transport (5 atoms, 12 bands, 313 irreducible k-points): 10 s on 4 vCPUs (Intel Xeon).", "BoltzTraP2, band interpolation and search for valleys (5 atoms, 12 bands, 313 irreducible k-points): 6 s on 4 vCPUs (Intel Xeon).", "Together these used 29 vCPU-minutes."]}}